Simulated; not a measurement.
{"formula": "MgZnS2", "space_group": "P-4m2", "property": "Pockels effect", "method": {"name": "r²SCAN perturbation theory for χ⁽²⁾, the Raman tensors, the Born charges and the vibrations at Γ, in a clamped cell at 0 K and at low optical frequency", "program": "The DFT code, with our own scripts for combining those by Veithen, Gonze and Ghosez's formula", "known_error": "In our tests on ten bulk crystals with gaps over 1.5 eV in r²SCAN, a main entry was typically 16% from the measured one and 0.6 to 1.3 times it, but three or four times off against films of AlN and GaN, and other entries were rougher."}, "notes": ["r is in Voigt's notation, with x, y and z along a, b and c. Symmetry gives the entries that aren't listed, and all change sign in the inverted crystal.", "Each largest value is over all polarisations of the light and directions of the field. The field's sense, which isn't given, is the one that makes r positive, and its parts' signs follow that.", "A field E changes the refractive index n by −n³rE/2.", "The remaining notes are on the crystal's structure and ground state.", "The gap in r²SCAN is typically 20 to 30% too narrow, by our tests."], "values": {"largest_r_pm_per_V": 0.95, "largest_n3r_pm_per_V": 9.23, "largest_n3r_over_the_permittivity_along_the_field_pm_per_V": 1.28, "of_the_largest_r": {"light_polarised": "at θ = 72° from z and φ = 0° from x", "field": "at θ = 26° from z and φ = 0° from x", "electrons_part_pm_per_V": 0.85, "ions_part_pm_per_V": 0.1, "clamped_permittivity_along_the_field": 7.27, "vibrations_that_give_most": [{"frequency_cm-1": 238, "part_pm_per_V": 0.15, "kinetic_energy": "57% on Zn and 33% on S"}, {"frequency_cm-1": 272, "part_pm_per_V": -0.04, "kinetic_energy": "75% on S and 23% on Zn"}, {"frequency_cm-1": 109, "part_pm_per_V": 0.04, "kinetic_energy": "35% on Zn, 35% on S and 31% on Mg"}]}, "of_the_largest_n3r_over_the_permittivity": {"light_polarised": "along a", "field": "along c", "refractive_index": 2.139, "r_pm_per_V": 0.94, "electrons_part_pm_per_V": 0.79, "ions_part_pm_per_V": 0.15, "clamped_permittivity_along_the_field": 7.21, "vibrations_that_give_most": [{"frequency_cm-1": 238, "part_pm_per_V": 0.19, "kinetic_energy": "57% on Zn and 33% on S"}, {"frequency_cm-1": 351, "part_pm_per_V": -0.03, "kinetic_energy": "75% on Mg and 25% on S"}]}, "r_pm_per_V": {"r13": 0.94, "r51": 0.7}, "electrons_parts_pm_per_V": {"r13": 0.79, "r51": 0.81}, "ions_parts_pm_per_V": {"r13": 0.15, "r51": -0.11}, "refractive_indices_for_light_polarised": {"across c": 2.139, "along c": 2.109}}, "structure": {"cell": {"a": 3.901, "c": 5.545}, "sites": [["Mg", "1a", 0, 0, 0], ["Zn", "1c", 0.5, 0.5, 0.5], ["S", "2g", 0, 0.5, 0.2626]], "relaxed_in": "r²SCAN", "starting_structure": "a calculated one from the Materials Project"}, "ground_state": {"method": "r²SCAN", "program": "dft", "energy_above_hull_meV_per_atom": 31, "magnetic_order": "none"}, "notes_on_the_results": {"notes": ["The electrons' response keeps r²SCAN's own gap, which is about 3.2 eV on its k-mesh, though a mesh can miss the band edges. The cell is clamped, as above its acoustic resonances, so the part that a piezoelectric strain adds is left out.", "The product n³r is largest for about the same light and field as r."]}, "run_times": {"this_property": ["r²SCAN DFPT Raman tensors and χ⁽²⁾ with their ground state (4 atoms, 48 k-points, 700-point k-mesh for the density and further k-points of its own for the field's response): 5 s on one H100 GPU.", "r²SCAN DFPT Γ-point phonons, permittivity and Born charges with their ground state (4 atoms, 96 k-points, further k-points of its own for the field's response): 24 s on 4 vCPUs (Intel Xeon 6975P-C).", "Together these used 96 vCPU-seconds and 5 s of an H100."]}}